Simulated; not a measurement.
{"formula": "CsTlSiS3", "space_group": "P-1", "property": "orbital make-up of the electronic states", "method": {"name": "r²SCAN+rVV10, with Löwdin's projections of the states", "program": "our DFT code", "known_error": "In our tests on 61 crystals, our DFT code and VASP agreed within 0.05 eV on a centre and 1 point on a share nine times in ten, but another choice of orbitals often changes a share by 10 to 60% of itself, and typically moves a centre by 0.1 eV, or by 0.3 for an early metal's d and 0.7 for a metal's p."}, "notes": ["Our DFT code projects the states on free atoms' orbitals, made orthogonal by Löwdin's method, and our own script averages over energy, so counts and shares are approximate.", "A shell's centre is the mean energy of the middle 80% of its filled states, over all its element's atoms, and its marks are the means around their 10% and 90% points. Its count includes its share of the bonds, so a formally empty shell has one too.", "Energies are from the valence-band top, and states are counted down to −17 eV. A shell may have gaps between its marks, so its centre is a mean and needn't be a level. Weight in a distant band can pull a mark far out, and the centre too.", "The shares of the highest filled and the lowest empty state are means over any states that are degenerate with them. Those within 0.3 eV can differ, since a flatter band nearby can outweigh that state.", "The rest of the states lies in shells that aren't named, such as most elements' outer s, or in no orbital, as between the atoms. Most metals' empty p shells aren't projected on, so their neighbours' counts and shares take in part of that weight.", "The empty d shell of Cs isn't projected on, so the other atoms' shares take in part of that weight.", "These states are calculated without spin–orbit coupling, which would split Cs 5p and Tl 6p.", "The remaining notes are on the crystal's structure and ground state.", "The gap in r²SCAN+rVV10 is typically 20 to 30% too narrow, by our tests."], "structure": {"cell": {"a": 6.912, "b": 7.27, "c": 8.476, "alpha": 85.14, "beta": 65.83, "gamma": 66.13}, "sites": [["Cs", "2i", 0.0999, 0.084, 0.1763], ["Tl", "2i", 0.2891, 0.3114, 0.6167], ["Si", "2i", 0.4352, 0.452, 0.1836], ["S", "2i", 0.2585, 0.5097, 0.0097], ["S", "2i", 0.2501, 0.6654, 0.3992], ["S", "2i", 0.4724, 0.8449, 0.7498]], "relaxed_in": "r²SCAN+rVV10", "starting_structure": "a calculated one from the Open Quantum Materials Database"}, "values": {"filled_shells": {"Cs 5p": {"electrons_per_atom": 6.0, "centre_eV": -7.66, "lower_mark_eV": -7.9, "upper_mark_eV": -7.2}, "Tl 6s": {"electrons_per_atom": 1.9, "centre_eV": -3.74, "lower_mark_eV": -5.4, "upper_mark_eV": -0.4}, "Tl 6p": {"electrons_per_atom": 0.9, "centre_eV": null, "lower_mark_eV": null, "upper_mark_eV": -0.6}, "Si 3p": {"electrons_per_atom": 2.2, "centre_eV": null, "lower_mark_eV": null, "upper_mark_eV": -2.6}, "S 3p": {"electrons_per_atom": 4.8, "centre_eV": -2.07, "lower_mark_eV": -5.4, "upper_mark_eV": -0.5}}, "shares_within_0.3_eV_of_the_valence_band_top_percent": {"S 3p": 69, "Tl 6s": 22, "Tl 6p": 5, "Si 3p": 1, "the rest": 3}, "shares_within_0.3_eV_of_the_conduction_band_bottom_percent": {"Tl 6p": 39, "S 3p": 19, "Si 3p": 9, "the rest": 33}, "shares_of_the_highest_filled_state_percent": {"S 3p": 67, "Tl 6s": 25, "Tl 6p": 4, "the rest": 3}, "shares_of_the_lowest_empty_state_percent": {"Tl 6p": 35, "S 3p": 23, "Si 3p": 8, "the rest": 34}}, "ground_state": {"method": "r²SCAN+rVV10", "program": "our DFT code", "energy_above_hull_meV_per_atom": 0, "magnetic_order": "none"}, "notes_on_the_results": {"notes": ["Part of Tl 6p lies far down, among the s bands, which pull its lower mark down to −12.5 eV, and can pull its centre too, which comes out at −3.39 eV, so neither is given as a value.", "Part of Si 3p lies far down, among the s bands, which pull its lower mark down to −12.7 eV, and can pull its centre too, which comes out at −6.61 eV, so neither is given as a value.", "The highest energy at which Cs 5p holds most of the states is −7.42 eV, and the next band begins 0.45 eV above that."]}, "run_times": {"this_property": ["Our DFT code, r²SCAN+rVV10 single point with density of states (12 atoms, 80 k-points, 720-point k-mesh for the density of states): 91 s on 16 vCPUs (Intel Xeon)."]}}